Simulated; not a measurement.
{"material": "amorphous SiO₂/largely crystalline HfO₂ with an oxide layer of 75% Tl and 25% Al", "family": "dipole layers between amorphous silica and largely crystalline hafnia", "design": {"dopant": "Al", "codopant": "Tl", "share": 75}, "added_cations_1e14_per_cm2": {"Al": 1.81, "Tl": 5.44}, "method": "Learned potentials made this structure. NEP89 quenched the two films, and PET-MAD relaxed them, and then, with every mass set to 25 u, melted the middle of the stack at 5000 K, held it at 3200 K for 4.5 ps, cooled it to 1400 K in 9 ps and then to 100 K, and relaxed it. r²SCAN at 500 eV (PAW, Γ point, dipole correction) then relaxed it for up to 12 steps, towards 0.12 eV/Å. Atoms tagged 0 stayed where the potentials put them, and those tagged 2 moved as one body. The undoped stacks' and crystalline oxides' values were calculated beforehand in the DFT code, with the same PAW files. A threshold shift is the vacuum step of a blank, which is the same stack with a layer of HfO₂, less this stack's.", "check_against_measurements": "This method missed its check: for six elements, differences between mean shifts were 0.32 V off, where 0.25 was allowed and predicting no change gives 0.44. That supports a large change's direction, and not its size. The other quantities are unchecked. Measured with Al alone, in other stacks: +40 mV for each 10¹⁴/cm² (Suarez-Segovia et al., IEEE Electron Device Letters), and +0.12 V for 0.56 nm of its oxide (Zheng et al., IEEE Transactions on Electron Devices, 2022). No measured shift was compared for Tl.", "limits": "There is no silicon channel, gate metal or fixed charge, and the layer was put at the interface by hand. The potentials have no explicit long-range electrostatics. PET-MAD's energies favour large dipoles more than r²SCAN's do, so it probably exaggerates differences between layers. The slab's free faces can set its gap. The melt's height is fixed by an assumed volume for each oxide, which the added thickness mostly repeats.", "note": "This is one small glass. Its step scatters from glass to glass by 0.6 to 1.2 V, depending on the layer, so only the mean of many is a prediction. A state's shares are as the DFT code divides it among the atoms, and another division would give other shares.", "zero_of_the_shifts": "The blank only adds HfO₂ to HfO₂, which should shift nothing, yet its vacuum step lies 0.26 ± 0.05 V from that of the stack with no layer, for an unknown cause. So the zero of these shifts is unsure by about that much, and those from the blank were mostly more negative than the measured ones.", "threshold_shift_of_all_cells_V": {"mean": -1.077, "standard_error": 0.091, "cells": 123, "mean_from_the_stack_with_no_layer": -0.815}, "r2SCAN": {"vacuum_step_hafnia_less_silica_eV": -0.484, "slab_gap_eV": 3.213, "highest_filled_state_shares": {"O": 0.61, "Si": 0.01, "Hf": 0.02, "Tl": 0.35, "Al": 0.01}, "lowest_empty_state_shares": {"O": 0.33, "Si": 0.01, "Hf": 0.08, "Tl": 0.55, "Al": 0.03}, "threshold_shift_V": -1.139, "largest_force_left_eV_per_angstrom": 2.185, "dopants": {"Al": {"effective_coordination_number": 3.77, "oxygen_bond_angstrom": 1.804, "share_of_its_oxygens_on_Si": 0.33, "share_of_its_oxygens_on_Hf": 0.67}, "Tl": {"effective_coordination_number": 3.51, "oxygen_bond_angstrom": 2.6, "share_of_its_oxygens_on_Si": 0.52, "share_of_its_oxygens_on_Hf": 0.48}}, "Si_O_Si_bridges": 47, "oxygens_on_one_Si": 3, "O_O_bonds": 0}, "structure_from_the_learned_potentials": {"cell_angstrom": [10.5, 10.5, 29.0], "elements": "O Si O Si O O O Si Si Si Si O O O O O O O Si O O O O O O O O Si Si O O O Si Si Si Si O O O O O Si O Si Si O O Si O O O Si Si Si O O Si O O O O O O O O O O Si Si O O Si O O O O Hf O Hf O Hf O O O O O O O Hf O O O O Hf O Hf Hf Hf Hf Hf O O O O O O O O Hf Hf O O O O O O O O Hf Hf O O Hf O Hf O O Hf O Hf O Hf O O Hf O Hf O Hf Hf O Hf O O O O Tl O Al O Tl Tl Tl Tl Al O O Tl", "tags": "11100011011101111000110011011101001011001111000111100000000100000100000112211211111112122112122122112222121111211122211212222222211211212212112211111111111111", "positions_angstrom": [[8.117, 5.211, 12.106], [2.144, 1.331, 12.335], [6.388, 2.629, 9.592], [8.991, 2.382, 6.457], [5.299, 9.043, 7.356], [9.316, 6.219, 5.371], [3.239, 0.072, 12.616], [8.227, 0.893, 11.808], [4.609, 7.704, 7.939], [1.925, 4.348, 11.504], [5.637, 2.302, 10.982], [1.091, 9.005, 12.302], [9.418, 9.768, 7.719], [8.645, 1.701, 13.077], [7.043, 5.388, 9.8], [2.904, 5.626, 11.777], [4.14, 5.35, 9.674], [3.86, 3.095, 8.245], [1.38, 1.75, 6.816], [6.755, 5.609, 5.364], [2.341, 2.994, 12.346], [4.587, 7.68, 9.559], [10.026, 8.776, 5.37], [5.055, 3.831, 6.105], [5.886, 3.716, 11.778], [8.568, 1.234, 10.221], [8.08, 2.36, 7.811], [4.06, 6.577, 10.863], [9.604, 5.7, 11.562], [9.702, 7.259, 12.048], [10.437, 7.407, 7.569], [6.49, 1.058, 11.696], [5.292, 5.45, 6.037], [2.692, 6.386, 6.388], [2.892, 1.252, 9.554], [8.342, 5.941, 8.997], [5.518, 6.271, 11.713], [9.625, 5.631, 9.929], [0.071, 2.704, 6.73], [8.96, 0.892, 5.753], [1.985, 4.012, 9.888], [2.725, 8.973, 12.674], [0.397, 4.806, 12.004], [10.152, 8.769, 11.574], [9.948, 10.167, 6.221], [8.339, 5.241, 7.556], [8.464, 3.611, 5.538], [7.491, 1.592, 9.059], [8.941, 9.833, 11.944], [2.986, 8.434, 14.171], [4.092, 1.941, 10.604], [4.161, 2.634, 6.723], [5.199, 0.071, 7.871], [8.218, 5.172, 5.937], [0.951, 0.298, 6.218], [2.693, 2.35, 6.051], [10.4, 7.28, 5.938], [2.547, 5.174, 7.481], [3.906, 0.121, 8.85], [10.342, 8.728, 9.957], [8.208, 7.57, 8.838], [5.4, 6.366, 7.404], [3.919, 6.022, 5.354], [6.625, 0.3, 8.579], [1.715, 1.569, 8.38], [1.805, 0.963, 10.762], [4.995, 1.237, 6.745], [9.597, 8.398, 8.569], [3.162, 4.442, 8.809], [3.12, 7.67, 7.282], [1.366, 6.71, 5.537], [6.639, 5.11, 11.348], [1.154, 1.12, 13.59], [1.789, 9.791, 23.642], [1.79, 6.293, 23.646], [1.136, 10.028, 16.093], [3.892, 4.553, 19.49], [1.787, 2.79, 23.642], [6.561, 9.999, 18.325], [0.017, 4.625, 17.937], [3.856, 1.054, 19.51], [2.816, 6.332, 19.818], [2.525, 1.041, 17.93], [6.242, 6.446, 16.186], [5.345, 6.346, 19.77], [4.194, 4.543, 21.632], [0.104, 2.834, 19.911], [9.443, 4.548, 21.631], [2.94, 8.041, 23.218], [2.791, 9.774, 19.688], [7.532, 8.026, 17.906], [9.447, 8.04, 21.633], [10.451, 7.985, 18.012], [2.936, 1.041, 23.215], [6.715, 1.043, 21.829], [1.339, 6.302, 18.426], [0.354, 9.791, 22.112], [5.604, 6.292, 22.117], [3.931, 8.087, 19.418], [9.11, 8.029, 19.48], [9.44, 1.047, 21.63], [1.469, 4.543, 21.828], [9.48, 9.795, 23.58], [9.478, 2.795, 23.582], [5.294, 4.369, 18.016], [9.482, 6.292, 23.588], [0.023, 1.043, 18.065], [8.061, 9.806, 19.692], [1.288, 9.809, 18.21], [9.232, 4.494, 19.501], [6.719, 4.544, 21.826], [0.069, 9.769, 19.946], [0.086, 6.268, 20.006], [7.821, 4.343, 17.877], [4.19, 1.042, 21.632], [7.041, 6.292, 23.645], [4.231, 9.794, 23.59], [2.806, 2.816, 19.688], [6.586, 2.756, 18.475], [8.185, 1.043, 23.214], [5.072, 8.478, 17.745], [4.231, 6.29, 23.586], [8.19, 8.042, 23.216], [1.474, 8.042, 21.826], [2.936, 4.54, 23.216], [7.038, 2.794, 23.643], [6.721, 8.041, 21.828], [5.6, 2.794, 22.116], [7.04, 9.791, 23.643], [9.216, 1.048, 19.53], [2.445, 7.977, 17.903], [5.602, 9.791, 22.117], [1.037, 2.601, 16.096], [5.33, 9.81, 19.964], [0.351, 2.793, 22.113], [8.051, 2.79, 19.874], [8.188, 4.543, 23.216], [1.465, 1.042, 21.826], [1.34, 2.799, 18.153], [0.353, 6.294, 22.116], [5.316, 2.783, 20.036], [6.629, 5.967, 18.164], [4.196, 8.048, 21.635], [4.228, 2.792, 23.584], [7.785, 1.147, 17.943], [2.502, 4.634, 17.943], [4.168, 5.98, 14.503], [5.27, 1.138, 18.037], [1.071, 1.073, 15.31], [3.539, 8.018, 11.642], [0.914, 7.804, 15.196], [8.619, 0.455, 15.214], [4.155, 0.096, 15.474], [9.728, 4.182, 15.403], [6.34, 8.114, 16.495], [8.099, 6.22, 19.613], [6.57, 9.758, 16.036], [6.238, 8.879, 11.029]]}, "structure_after_r2SCAN": {"cell_angstrom": [10.5, 10.5, 29.0], "elements": "O Si O Si O O O Si Si Si Si O O O O O O O Si O O O O O O O O Si Si O O O Si Si Si Si O O O O O Si O Si Si O O Si O O O Si Si Si O O Si O O O O O O O O O O Si Si O O Si O O O O Hf O Hf O Hf O O O O O O O Hf O O O O Hf O Hf Hf Hf Hf Hf O O O O O O O O Hf Hf O O O O O O O O Hf Hf O O Hf O Hf O O Hf O Hf O Hf O O Hf O Hf O Hf Hf O Hf O O O O Tl O Al O Tl Tl Tl Tl Al O O Tl", "tags": "11100011011101111000110011011101001011001111000111100000000100000100000112211211111112122112122122112222121111211122211212222222211211212212112211111111111111", "positions_angstrom": [[8.046, 5.154, 12.059], [1.872, 1.301, 12.198], [6.322, 2.628, 9.541], [8.991, 2.382, 6.457], [5.299, 9.043, 7.356], [9.316, 6.219, 5.371], [2.952, 0.065, 12.628], [8.171, 0.94, 11.8], [4.609, 7.704, 7.939], [1.852, 4.339, 11.475], [5.576, 2.328, 10.936], [0.892, 8.959, 12.259], [9.418, 9.768, 7.719], [8.559, 1.748, 13.09], [7.022, 5.382, 9.753], [2.842, 5.603, 11.771], [4.126, 5.336, 9.696], [3.86, 3.095, 8.245], [1.38, 1.75, 6.816], [6.755, 5.609, 5.364], [2.21, 2.942, 12.291], [4.468, 7.703, 9.58], [10.026, 8.776, 5.37], [5.055, 3.831, 6.105], [5.808, 3.746, 11.718], [8.531, 1.344, 10.247], [8.08, 2.36, 7.811], [3.995, 6.58, 10.89], [9.529, 5.691, 11.528], [9.491, 7.261, 11.966], [10.437, 7.407, 7.569], [6.451, 1.128, 11.696], [5.292, 5.45, 6.037], [2.692, 6.386, 6.388], [2.886, 1.233, 9.523], [8.342, 5.941, 8.997], [5.485, 6.316, 11.644], [9.619, 5.599, 9.91], [0.071, 2.704, 6.73], [8.96, 0.892, 5.753], [1.951, 4.024, 9.863], [2.468, 8.95, 12.733], [0.331, 4.828, 11.988], [9.977, 8.774, 11.532], [9.948, 10.167, 6.221], [8.339, 5.241, 7.556], [8.464, 3.611, 5.538], [7.463, 1.609, 9.05], [8.775, 9.853, 11.882], [2.436, 8.544, 14.286], [4.039, 1.941, 10.593], [4.161, 2.634, 6.723], [5.199, 0.071, 7.871], [8.218, 5.172, 5.937], [0.951, 0.298, 6.218], [2.693, 2.35, 6.051], [10.4, 7.28, 5.938], [2.547, 5.174, 7.481], [3.906, 0.121, 8.85], [10.3, 8.758, 9.949], [8.208, 7.57, 8.838], [5.4, 6.366, 7.404], [3.919, 6.022, 5.354], [6.625, 0.3, 8.579], [1.715, 1.569, 8.38], [1.753, 0.895, 10.635], [4.995, 1.237, 6.745], [9.597, 8.398, 8.569], [3.162, 4.442, 8.809], [3.12, 7.67, 7.282], [1.366, 6.71, 5.537], [6.558, 5.143, 11.282], [0.573, 1.114, 13.076], [-0.65, 10.006, 23.066], [-0.649, 6.508, 23.07], [-0.825, 10.249, 15.44], [1.487, 4.768, 18.901], [-0.652, 3.006, 23.066], [4.162, 10.141, 17.847], [-2.327, 4.761, 17.4], [1.439, 1.273, 18.988], [0.361, 6.504, 19.209], [0.152, 1.254, 17.419], [3.799, 6.589, 15.782], [2.914, 6.541, 19.272], [1.755, 4.759, 21.057], [-2.305, 2.975, 19.307], [7.004, 4.764, 21.055], [0.501, 8.257, 22.642], [0.361, 9.985, 19.151], [5.1, 8.208, 17.318], [7.008, 8.256, 21.057], [8.039, 8.235, 17.384], [0.497, 1.257, 22.639], [4.276, 1.259, 21.253], [-1.102, 6.485, 17.8], [-2.085, 10.006, 21.537], [3.166, 6.508, 21.541], [1.48, 8.282, 18.919], [6.722, 8.247, 18.875], [7.001, 1.263, 21.054], [-0.97, 4.759, 21.252], [7.041, 10.01, 23.005], [7.039, 3.011, 23.006], [2.913, 4.59, 17.44], [7.043, 6.508, 23.012], [-2.404, 1.218, 17.367], [5.678, 9.995, 19.149], [-1.052, 10.046, 17.619], [6.85, 4.687, 18.937], [4.28, 4.76, 21.251], [-2.32, 10.008, 19.349], [-2.314, 6.48, 19.398], [5.433, 4.584, 17.388], [1.751, 1.258, 21.056], [4.602, 6.508, 23.069], [1.792, 10.009, 23.014], [0.376, 3.068, 19.091], [4.235, 2.977, 17.956], [5.747, 1.259, 22.638], [2.648, 8.597, 17.3], [1.792, 6.506, 23.01], [5.751, 8.257, 22.641], [-0.965, 8.258, 21.25], [0.497, 4.756, 22.64], [4.599, 3.01, 23.068], [4.282, 8.257, 21.252], [3.162, 3.009, 21.54], [4.601, 10.007, 23.067], [6.855, 1.251, 18.94], [0.042, 8.2, 17.375], [3.163, 10.007, 21.541], [-0.978, 2.682, 15.457], [2.883, 10.002, 19.435], [-2.088, 3.009, 21.537], [5.656, 2.985, 19.346], [5.749, 4.759, 22.64], [-0.974, 1.258, 21.25], [-1.027, 3.026, 17.525], [-2.086, 6.509, 21.541], [2.894, 3.034, 19.466], [4.262, 6.238, 17.721], [1.757, 8.264, 21.059], [1.789, 3.008, 23.009], [5.401, 1.333, 17.397], [0.168, 4.871, 17.272], [2.104, 5.236, 14.971], [2.909, 1.342, 17.589], [-0.523, 1.255, 14.557], [3.416, 8.014, 11.774], [0.041, 8.014, 14.85], [6.734, -0.033, 15.338], [2.516, 1.196, 15.211], [7.533, 3.613, 14.463], [3.67, 8.318, 15.839], [5.732, 6.455, 19.116], [4.104, 9.999, 15.726], [5.897, 8.978, 11.48]]}, "run_times": ["melt and quench of 2 cells with the learned potential PET-MAD, 64 runs (158 atoms): 2,006 to 5,754 s each on 4 vCPUs (AMD EPYC, Intel Xeon).", "r²SCAN relaxation, 123 runs (158 atoms): 98 to 1,261 s each on 16 vCPUs (AMD EPYC, Intel Xeon).", "HSE06 single point, 4 runs (158 atoms): 378 to 661 s each on 16 vCPUs (AMD EPYC, Intel Xeon)."]}